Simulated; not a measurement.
{"formula": "CaMg12Zn5", "space_group": "Immm", "property": "electric field gradients and quadrupole couplings", "method": {"name": "r²SCAN", "program": "dft", "known_error": "In our tests on 74 crystals, 83 quadrupole couplings of various elements lay typically 10% from the measured ones, and within 25% four times in five, though small ones can be far off."}, "caution": "Some of these results are doubtful; see the notes after them.", "structure": {"cell": {"a": 8.086, "b": 9.025, "c": 10.491}, "sites": [["Ca", "2a", 0, 0, 0], ["Mg", "8l", 0, 0.3026, 0.1812], ["Mg", "8m", 0.1924, 0, 0.2641], ["Mg", "8n", 0.3174, 0.2307, 0], ["Zn", "2c", 0.5, 0.5, 0], ["Zn", "4f", 0.1607, 0.5, 0], ["Zn", "4j", 0.5, 0, 0.1183]], "relaxed_in": "r²SCAN", "starting_structure": "a calculated one from the Alexandria database"}, "values": {"sites": null}, "ground_state": {"method": "r²SCAN", "program": "dft", "energy_above_hull_meV_per_atom": 78, "magnetic_order": "none"}, "notes_on_the_results": {"notes": ["The gradients are for atoms at rest. Vzz is the tensor's principal value of largest size, in 10²¹ V/m², and η its asymmetry. C_Q is the size of eQVzz/h, for ⁶⁷Zn, which has spin 5/2 and Q = +122 mb (Stone, IAEA, INDC(NDS)-0833, 2021). A site's number counts its element's sites in the structure's order. None is given as a value, since a gradient at Zn didn't settle.", "At Zn1, Vzz = +3.01 along c and η = 0.45, so ⁶⁷Zn has C_Q = 8.89 MHz and its highest NQR line at 2.57 MHz. A coarser mesh of k-points changes it by 21%.", "The gradient at Zn2 didn't settle, since its Vzz of about +1.28 changes by 0.64 on a coarser mesh of k-points.", "At Zn3, Vzz = −2.82 along c (towards a neighbouring Zn) and η = 0.92, so ⁶⁷Zn has C_Q = 8.33 MHz and its highest NQR line at 2.23 MHz. A coarser mesh of k-points changes it by 13%.", "Vzz at other sites: Ca +2.30, Mg1 −0.73, Mg2 +1.07, Mg3 +1.18 (with η = 0.96, so of unsure sign).", "At another element's site that isn't called unsure, a coarser mesh of k-points may change the gradient by up to a quarter, or by 0.04 × 10²¹ V/m² where it is small."]}, "run_times": {"this_property": ["r²SCAN single point with electric field gradients, 2 runs (18 atoms): 13 s (6×6×6 k-mesh) and 25 s (8×8×8 k-mesh) on 16 vCPUs (AMD EPYC)."]}}